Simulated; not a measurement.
{"formula": "BaPb2Sn3Te6", "space_group": "C2/m", "property": "Mössbauer parameters", "of": {"nucleus": "119Sn"}, "method": {"name": "r²SCAN+rVV10", "program": "dft", "known_error": "In our tests its isomer shifts missed 27 measured ones by 0.12 mm/s on average, and its splittings were typically a quarter off, and too large for tin(II)."}, "notes": ["The parameters are for atoms at rest. Velocities are for the γ ray of 23.87 keV. The splitting has the sign of eQVzz, for the excited level's tabulated quadrupole moment Q of −132 mb (Stone, IAEA, INDC(NDS)-0833, 2021). A site's number counts its element's sites in the structure's order.", "The isomer shift is against CaSnO₃ or SnO₂, from the density at the nucleus by a straight line that is fitted to the measured shifts of 27 sites. How well it ranks similar crystals hasn't been tested.", "Spin–orbit coupling is left out, which can move the gradients at and beside Pb, Sn and Te. In our tests it moved some heavy elements' by next to nothing, and Bi's in Bi₂Se₃ by over half.", "The remaining notes are on the crystal's structure and ground state.", "The ground state's two gaps alone don't show whether spin–orbit coupling has inverted the bands.", "Without spin–orbit coupling, the gap in r²SCAN+rVV10 of a compound of Pb, Bi or Po can be far wider than the real one, as it is in PbTe and Bi₂Te₃.", "With spin–orbit coupling a gap in r²SCAN+rVV10 is usually too narrow, unless the bands are inverted, so it needn't be nearer the real one than the gap without."], "structure": {"cell": {"a": 20.043, "b": 4.592, "c": 9.252, "beta": 103.04}, "sites": [["Ba", "2a", 0, 0, 0], ["Pb", "4i", 0.3323, 0, 0.6677], ["Sn", "2c", 0, 0, 0.5], ["Sn", "4i", 0.3331, 0, 0.1733], ["Te", "4i", 0.1653, 0, 0.59], ["Te", "4i", 0.1745, 0, 0.086], ["Te", "4i", 0.5008, 0, 0.2683]], "relaxed_in": "r²SCAN+rVV10", "starting_structure": "a calculated one from the Alexandria database"}, "values": {"sites": {"Sn1": {"isomer_shift_mm_per_s": 3.74, "quadrupole_splitting_mm_per_s": 0.12, "Vzz_1e21_V_per_m2": -1.31, "asymmetry": 0.68, "Vzz_axis": "along b"}, "Sn2": {"isomer_shift_mm_per_s": 3.63, "quadrupole_splitting_mm_per_s": 0.09, "Vzz_1e21_V_per_m2": -1.06, "asymmetry": 0.31, "Vzz_axis": "towards a neighbouring Te"}}, "mean_isomer_shift_mm_per_s": 3.66}, "ground_state": {"method": "r²SCAN+rVV10", "program": "dft", "energy_above_hull_meV_per_atom": 37, "magnetic_order": "none"}, "notes_on_the_results": {"notes": ["By Löwdin's projections, Sn1's valence shell holds 1.91 s and 1.86 p electrons, of which the p orbital along the axis of Vzz holds 0.63 electrons, and the two across it 0.62 each on average; Sn2's valence shell holds 1.90 s and 1.87 p electrons, of which the p orbital along the axis of Vzz holds 0.63 electrons, and the two across it 0.62 each on average. These counts move charge from anions to cations, so they compare only between sites with like neighbours, and to about 0.03 electron. In our tests an imbalance of under 0.2 electron followed the gradient poorly. In a few test crystals an s electron was worth about +3.6 mm/s of shift, and a p electron −0.4."]}, "run_times": {"this_property": ["r²SCAN+rVV10 single point with electric field gradients (12 atoms, 96 k-points): 13 s on 16 vCPUs (Intel Xeon).", "r²SCAN+rVV10 single point (12 atoms, 96 k-points): 11 s on 16 vCPUs (AMD EPYC).", "Together these used 6.4 vCPU-minutes."]}}